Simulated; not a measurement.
{"formula": "LiYP4O12", "space_group": "C2/c", "property": "band gap", "method": {"name": "HSE06, without phonons or spin–orbit coupling, but for the values that name the coupling", "program": "dft"}, "notes": ["HSE06's band edges were sought on its k-mesh, at points where the ground state's bands lie at or near their edges, and where its own levels pointed to a narrower gap. So a place that symmetry doesn't fix is usually taken from those bands, and is only rough.", "Coordinates of k are in the reciprocal axes of the conventional cell."], "structure": {"cell": {"a": 16.26, "b": 7.025, "c": 9.581, "beta": 126.13}, "sites": [["Li", "4e", 0, 0.2065, 0.25], ["Y", "4e", 0, 0.7028, 0.25], ["P", "8f", 0.1372, 0.0531, 0.615], ["P", "8f", 0.1461, 0.3489, 0.1953], ["O", "8f", 0.0646, 0.0038, 0.4271], ["O", "8f", 0.0703, 0.4149, 0.2244], ["O", "8f", 0.1129, 0.2171, 0.683], ["O", "8f", 0.1279, 0.3833, 0.0261], ["O", "8f", 0.1567, 0.1245, 0.2338], ["O", "8f", 0.2449, 0.0792, 0.6477]], "relaxed_in": "r²SCAN", "starting_structure": "a calculated one from the Materials Project"}, "values": {"band_gap_eV": 8.13, "gap_type": "indirect, but nearly direct", "valence_top_at": "near k = (0, 0.31, 0)", "conduction_bottom_at": "Γ", "least_direct_gap_eV": 8.15, "least_direct_gap_at": "Γ", "band_gap_with_spin_orbit_eV": 8.13}, "ground_state": {"method": "r²SCAN", "program": "dft", "energy_above_hull_meV_per_atom": 0, "band_gap_eV": 6.95, "magnetic_order": "none"}, "notes_on_the_results": {"notes": ["At their nearest, the two edges' k-points lie 0.28 Å⁻¹ apart.", "Spin–orbit coupling doesn't change the gap in r²SCAN on this structure, and so is taken not to change HSE06's."], "on_the_method": {"known_error": "In our tests on 19 crystals other than halides to which it gave over 6 eV, HSE06 missed the measured gap, mostly an edge of absorption, by 0.65 eV on average, and was usually too narrow."}}, "run_times": {"this_property": ["HSE06 single point with band energies (36 atoms, 16 k-points, bands at 4 k-points): 46 s on 16 vCPUs (AMD EPYC).", "r²SCAN+SOC single point with band energies (36 atoms, 24 k-points, with a search for the band edges over many further k-points): 39 s on 16 vCPUs (AMD EPYC).", "Together these used 23 vCPU-minutes.", "Of these, the runs added for a study of the band edges with spin–orbit coupling (methods run: r²SCAN+SOC) used 10 vCPU-minutes.", "A calculation may also rest on runs that weren't added for it."]}}